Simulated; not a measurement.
{"formula": "CoTi2Se4", "space_group": "C2/m", "property": "relaxed structure and formation energy", "method": {"name": "r²SCAN", "program": "dft", "known_error": "On magnetic metals in our tests, it missed measured formation enthalpies by 0.08 eV per atom and volumes by 2% on average. Its competing phases and elements may have used any of our builds. Put on one zero, their energies agreed within 0.13 meV per atom in nine of ten, but about one magnetic run in fifty ended in another state."}, "notes": ["The hull is built from a list of measured and predicted phases of these elements, in the same method. Most of those were relaxed by a learned potential and then loosely by DFT, which in a few left the potential's cell as it was.", "In our tests the cohesive energies of 22 transition metals missed by 0.4 eV per atom on average, and a compound carries its elements' errors in proportion.", "The states at the Fermi level are averaged over about 0.1 eV.", "A label such as Se1 counts that element's sites, in the structure's order.", "Our list of phases has no other structure of this formula, so none was compared.", "Without a U, r²SCAN can turn an insulating sulfide or selenide with moments into a metal, as r²SCAN did GaV₄S₈ in our tests, though most such metals had no gap in HSE06 either.", "r²SCAN can give a metal moments that are too large, or that the real one lacks, and can choose the wrong order.", "r²SCAN puts the magnetic metals Cr, Fe and Co too low in energy beside many of their compounds, so this crystal's energy above the hull may be too high."], "caution": "Some of these results are doubtful; see the notes after them.", "values": {"formation_energy_eV_per_atom": -1.088, "energy_above_hull_meV_per_atom": 25, "cohesive_energy_eV_per_atom": 4.55, "band_gap_eV": 0.0, "states_at_fermi_level_per_eV_per_atom": 0.46, "unenhanced_sommerfeld_coefficient_mJ_per_K2_per_mol_of_atoms": 1.08, "density_g_per_cm3": 5.88, "volume_Å3_per_atom": 18.97, "magnetic_order": "antiferromagnetic", "kind_of_order_is_decided_in_this_method": true, "net_moment_μB_per_formula_unit": 0.0, "dimensions_of_bonding": 3, "is_polar": false, "nearest_neighbours_Å": {"Co–Se": 2.52, "Ti–Se": 2.53}, "neighbours": {"Co": "6 Se (2 at 2.52 and 4 at 2.55 Å) and 2 Ti at 2.96 Å [CoSe₆ octahedron]", "Ti": "6 Se at 2.53 to 2.63 Å, 1 Co at 2.96 Å and 2 Ti at 3.43 Å [TiSe₆ octahedron, angles 87 to 95°]", "Se1": "1 Co at 2.52 Å and 3 Ti (1 at 2.53 and 2 at 2.56 Å)", "Se2": "2 Co at 2.55 Å and 3 Ti (2 at 2.60 and 1 at 2.63 Å)"}, "shortest_distances_of_other_pairs_Å": {"Co–Co": 3.6}, "lowest_mixture_of_other_formulas": [{"formula": "CoTi4Se8", "space_group": "C2/m", "share_of_atoms": 0.929, "formation_energy_eV_per_atom": -1.199, "structure_is_by_analogy": true}, {"formula": "Co", "share_of_atoms": 0.071}], "energy_above_that_mixture_meV_per_atom": 25}, "structure": {"cell": {"a": 13.382, "b": 3.599, "c": 6.223, "beta": 117.6}, "sites": [["Co", "2a", 0, 0, 0], ["Ti", "4i", 0.2494, 0, 0.2648], ["Se", "4i", 0.1182, 0, 0.4538], ["Se", "4i", 0.3757, 0, 0.0429]], "relaxed_in": "r²SCAN", "before_relaxation": {"source": "a calculated one from the Materials Project", "space_group": "C2/m", "cell": {"a": 13.205, "b": 3.588, "c": 6.144, "beta": 117.39}, "sites": [["Co", "2a", 0, 0, 0], ["Ti", "4i", 0.2522, 0, 0.2647], ["Se", "4i", 0.1139, 0, 0.4495], ["Se", "4i", 0.3806, 0, 0.0453]]}}, "notes_on_the_results": {"notes": ["A learned potential took the relaxation's first steps, and DFT finished it. Its relaxation looked for no distortion of lower symmetry, except any that an order of spins or orbitals brings. A separate calculation of its harmonic phonons, in the same method, gave an imaginary mode. That may mean that the crystal would distort at 0 K, but in a metal or a magnet it can also be only an error of that calculation. These values are for the structure as given.", "Through its 6 Se, Co shares faces with 2 Ti, edges with 2 Co, and corners with 12 Ti. Through its 6 Se, Ti shares a face with 1 Co, edges with 6 Ti, and corners with 6 Co.", "The formation energy is relative to ferromagnetic fcc Co (lower in r²SCAN than its usual form), ω-Ti (lower in r²SCAN than its usual form) and trigonal Se.", "The relaxed crystal is itself among the listed phases, one from the Materials Project, and the Materials Project or the COD lists a sample in its space group."]}, "run_times": {"relaxation_and_ground_state": ["r²SCAN single point, 2 runs (7 atoms): 16 s (64 k-points, spin-polarised) and 18 s (384 k-points, light settings) on 4 vCPUs.", "r²SCAN single point, 18 runs (spin-polarised): from 7 s (7 atoms, 432 k-points, light settings) to 75 s (28 atoms, 140 k-points, light settings) on 16 vCPUs, summing to 6.1 min.", "r²SCAN relaxation, 2 runs (spin-polarised): 15 s (7 atoms, 288 k-points, 7 steps) and 27 s (14 atoms, 150 k-points, 5 steps) on 16 vCPUs (AMD EPYC).", "r²SCAN single point (7 atoms, 384 k-points, spin-polarised, light settings): 81 s on 16 vCPUs (AMD EPYC).", "r²SCAN single point with band energies (14 atoms, 384 k-points, bands at 454 k-points, spin-polarised): 2.9 min on 16 vCPUs (Intel Xeon).", "Together these used 3.0 vCPU-hours."]}}